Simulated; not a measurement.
{"fragment": "I", "formula": "I", "covered_by": "I*, 6 in the cell, or 6.0 a nm²", "face": "Rh(111)", "about": "Part of a network of reactions for the thermal atomic layer deposition of Rh on itself. The slab was cut from the crystal at rev-vdW-DF2's lattice (a = 3.811 Å), and is 6.6 Å thick, with its lowest 50% of atoms held. In rev-vdW-DF2's tests of this slab with Cl, CO and an adatom, a finer k-mesh than the energies' moved an energy of adsorption by up to 0.01 eV (0.6%), a wider cell (where the site was the same) by 0.04 eV (2.1%), and more held layers by 0.06 eV (3.0%), where the percentages are of those energies' mean size. The clean slab has no moment in rev-vdW-DF2, but r²SCAN+rVV10 has a magnetic state that is 3 meV an atom lower, which isn't used.", "method": "Plane-wave PAW DFT in our DFT code. rev-vdW-DF2 made the structures and vibrations, from starts that learned potentials proposed, and r²SCAN+rVV10, optB88-vdW and RPBE are single points on those structures. optB88-vdW is close kin to rev-vdW-DF2, so their agreement shows little. RPBE has no dispersion, so it binds large fragments too weakly, to the slab and to each other. A star marks what is adsorbed. Energies are electronic, with no zero-point energy unless they say so. PET-MAD ran with D3 dispersion. The slab is Rh64, with its lowest 32 atoms held, in a cell of 1.01 nm² by 22.5 Å, with a dipole correction. Its k-mesh is 2×2 shifted for structures and 3×3 shifted for energies, which are extrapolated from a Gaussian smearing of 0.2 eV. Each energy had a search for lower electronic states. rev-vdW-DF2's also tested for a magnet, and the other methods have spin only where it found one. In a bond or a structure the slab's atoms are marked (s) and the layer's (l), and z is from the slab's highest atom under the layer alone. Atoms count as bonded within 1.22 times the sum of their covalent radii plus 0.1 Å, and hollows of different stacking aren't told apart. Wavenumbers are with the slab held still, so by the reduced mass the stretch of a bond to one of its atoms is too low, by up to about half where that atom is much the lighter. The layer is held still too, so the stretch of a heavy atom's bond to one of its light atoms can be several times too low. The layer's copies are spectators, and whatever the equation names is added to them. Every structure has that same count, which stay whole on the slab but are arranged anew, and its energy is taken against the layer alone, as its own search arranged it, which needn't be the lowest way. What is added can squeeze the spectators into the rest of a small cell, which can cost more than on a wide face at this coverage. Only a metal atom that is added, bare or in a complex, may bond to spectators, and not if one of its ligands is their like. Any other bond to one counts as another species, and so as another step. Whether such a layer would form, or last at a process's temperature, isn't tested here.", "the_layer_alone_in_rev-vdW-DF2": {"copies_by_their_bonds": {"I to 3 Rh": 4, "I to 1 Rh": 1, "I to 2 Rh": 1}}, "known_errors": ["Against 9 binding energies of H, O and small molecules on Ru, Rh and Ir, derived from measurements, the mean absolute error was 0.33 eV (29% of the mean size) in rev-vdW-DF2, 0.49 (43%) in r²SCAN+rVV10, 0.33 (29%) in optB88-vdW and 0.29 (25%) in RPBE. In rev-vdW-DF2, all of them were too strong. RPBE's error is mostly that of NH₃ and two alkanes, which it binds too weakly or not at all. In rev-vdW-DF2, 7 differences between them of over 0.2 eV (0.61 on average) were 25% off, and 100% had the right sign. So rev-vdW-DF2 missed our pass mark (0.2 eV and 25%, with differences under 50% off and 85% right in sign). Trends between faces are barely tested. No measured case had a halogen, a precursor or a large ligand, or was on Mo or a compound.", "That check is of clean faces. Among spectators only two values were checked, water's binding among O on Ru and CO's barrier to burning among O on Rh (with 0.44 of a layer, against the measured 0.5), and the mean absolute error was 0.18 eV (20% of the mean size) in rev-vdW-DF2, 0.33 (37%) in r²SCAN+rVV10, 0.18 (21%) in optB88-vdW and 0.27 (30%) in RPBE. These are too few for a pass.", "A lower arrangement may exist. A fragment that is no step's reactant has seldom had such a start.", "Of 161 random states and tops on covered faces, a search twice as long from another seed found one lower by over 0.1 eV for 29 (18%), by 1.12 eV at most, and only a higher one for 25. It found one for 1 of the 2 that had none.", "In 14 random cases with no spin in the narrower cells, VASP's r²SCAN+rVV10 gave the saddles' heights over their two ends within 0.008 eV of this program's on average (1.0% of their mean size), and 0.04 eV at worst."], "search": "The learned potential PET-MAD relaxed 56 starts, and then 32 changes to the lowest. Another learned potential relaxed the lowest again. DFT relaxed 5 of the proposed structures.", "reaction": "I(g) → I*", "its_energy_eV": {"covered": {"rev-vdW-DF2": -2.31, "r²SCAN+rVV10": -2.4, "optB88-vdW": -2.3, "RPBE": -1.39, "range": "1.01 eV, 48% of their mean size (0.10 eV without RPBE)", "signs": "agree"}, "clean": {"rev-vdW-DF2": -3.4, "r²SCAN+rVV10": -3.62, "optB88-vdW": -3.31, "RPBE": -2.64}}, "rise_from_the_clean_face_eV": {"rev-vdW-DF2": 1.08, "r²SCAN+rVV10": 1.22, "optB88-vdW": 1.01, "RPBE": 1.25, "range": "0.24 eV, 21% of their mean size (0.21 eV without RPBE)", "signs": "agree"}, "in_rev-vdW-DF2": {"bonded": "I to 1 Rh", "bonded_on_the_clean_face": "I to 3 Rh", "bonds_to_the_slab_Å": {"I1–Rh(s)": [2.63]}, "bader_charge_e": -0.23, "work_function_eV": {"the_layer_alone": 4.68, "with_it": 4.82}, "wavenumbers_cm-1": "55 65 112", "to_the_nearest_spectators_Å": ["I1–I(l) 3.63", "I1–I(l) 3.88", "I1–I(l) 3.91"], "structure_Å": "I1 0.00 0.00 2.61; Rh(s) 0.33 0.00 0.00; I(l) 3.20 1.63 2.06; I(l) 3.04 -2.36 2.18; I(l) -3.80 -0.79 2.07"}, "run_times": ["a search for a fragment's layers with the learned potential PET-MAD (74 atoms): 710 s on 16 vCPUs (AMD EPYC).", "anneals by molecular dynamics, and relaxations with a learned potential, and not DFT, 2 runs (70 to 71 atoms): 111 to 115 s each on one shared H100.", "relaxations with a learned potential, and not DFT, 3 runs (70 to 71 atoms): 1 s each on one shared H100.", "rev-vdW-DF2 relaxation of a slab in our DFT code, 13 runs (70 to 71 atoms): 41 to 118 s each on 16 vCPUs (AMD EPYC, Intel Xeon).", "rev-vdW-DF2 single point on a slab in our DFT code, with a search for lower electronic states, 5 runs (70 to 71 atoms): 24 to 826 s each on 16 vCPUs (AMD EPYC, Intel Xeon).", "a search for a fragment's poses with the learned potential PET-MAD (65 atoms): 43 s on 16 vCPUs (AMD EPYC).", "a search for a fragment's poses among spectators with the learned potential PET-MAD (71 atoms): 140 s on 16 vCPUs (Intel Xeon).", "r²SCAN+rVV10 single point on a slab in our DFT code, with a search for lower electronic states, 2 runs (70 to 71 atoms): 101 to 383 s each on 16 vCPUs (AMD EPYC, Intel Xeon).", "optB88-vdW single point on a slab in our DFT code, with a search for lower electronic states, 2 runs (70 to 71 atoms): 30 to 71 s each on 16 vCPUs (AMD EPYC, Intel Xeon).", "RPBE single point on a slab in our DFT code, with a search for lower electronic states, 2 runs (70 to 71 atoms): 32 to 35 s each on 16 vCPUs (AMD EPYC).", "rev-vdW-DF2 force constants of an adsorbate by finite differences in our DFT code (71 atoms): 398 s on 16 vCPUs (Intel Xeon)."]}